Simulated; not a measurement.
{"formula": "Hg3(BO3)2", "space_group": "R-3c", "property": "refractive index and optical absorption", "method": {"name": "r²SCAN+rVV10 by independent particles, moved to HSE06's gap, without excitons, local fields, phonons or spin–orbit coupling", "program": "dft", "known_error": "In our tests on 54 crystals with direct gaps over 1.2 eV, it missed the refractive index measured below the gap by 3% on average, while Abbe numbers were about a quarter too high, and absorption near the edge was often only half the measured."}, "notes": ["Local fields would lower the index and the absorption most for light polarised perpendicular to its layers. In our tests on four layered semiconductors, that index less the one within the layers was 0.2 to 0.6 too high, so a large birefringence may be half the real one, and a small one many times too small or of the wrong sign. If p, d or f levels of Hg form a band edge, spin–orbit coupling mixes them, which can brighten a weak or forbidden transition, though not one that parity forbids.", "The onsets share the error of HSE06's gap. In our tests on 150 semiconductors to which it gave 1 to 4 eV, HSE06 missed the measured gap by 0.3 eV on average, and was up to about 1 eV too narrow in ionic ones.", "The remaining notes are on the crystal's structure and ground state.", "The gap in r²SCAN+rVV10 is typically 20 to 30% too narrow, by our tests."], "caution": "The crystal's structure or ground state is in some doubt; see the notes after the results.", "structure": {"cell": {"a": 8.983, "c": 12.519}, "sites": [["Hg", "18e", 0.358, 0, 0.25], ["B", "12c", 0, 0, 0.1149], ["O", "36f", 0.0768, 0.1761, 0.3855]], "relaxed_in": "r²SCAN+rVV10", "starting_structure": "a measured one from the Crystallography Open Database"}, "values": {"refractive_index_at_long_wavelengths": 1.99, "electronic_permittivity": 3.97, "refractive_index_at_589_nm": 2.04, "refractive_index_at_589_nm_by_polarisation": {"across c": 2.13, "along c": 1.84}, "birefringence_at_long_wavelengths": 0.259, "birefringence_at_589_nm": 0.288, "abbe_number": 28, "onset_of_direct_absorption_at_1_per_μm_eV": 4.14, "onset_above_band_gap_eV": 0.25, "onset_of_direct_absorption_at_10_per_μm_eV": 4.19, "direct_absorption_at_589_nm_per_μm": 0, "efficiency_of_an_ideal_solar_cell_0.5_μm_thick_by_direct_absorption_percent": 0.0}, "ground_state": {"method": "r²SCAN+rVV10", "program": "dft", "energy_above_hull_meV_per_atom": 0, "magnetic_order": "none"}, "notes_on_the_results": {"notes": ["Every transition is moved up by 1.05 eV, which makes the least direct gap 4.04 eV, as in HSE06. The band gap in HSE06 is 3.89 eV, and without phonons nothing is absorbed between the two.", "The transition across r²SCAN+rVV10's least direct gap, at Γ, is forbidden or nearly so: its Kane energy 2|p|²/m is under 0.01 eV. The first transition at that point whose mean Kane energy is 1 eV or more lies 1.31 eV higher.", "The polarisations' onsets lie close together: their spread, from where one reaches 1 per μm to where all do, is 0.03 eV.", "Up to 11 eV, the mean ε₂, smoothed, has peaks of 1.2 at 4.4 eV, 5.2 at 6.7 eV, 4.6 at 9.5 eV and 4.6 at 10.1 eV.", "The remaining notes are on the crystal's structure and ground state.", "Learned potentials relaxed some other structures of this formula and put them higher, and DFT didn't calculate them, so one may still be lower."]}, "run_times": {"this_property": ["HSE06 single point with band energies (22 atoms, 32 k-points, bands at 1 k-point): 28 s on 16 vCPUs (AMD EPYC).", "r²SCAN+rVV10 single point with independent-particle optics, 2 runs (22 atoms, 80 k-points): 26 s (1 k-point for the optics, 35 empty bands) and 7.3 min (64 empty bands) on 4 vCPUs (AMD EPYC).", "Together these used 38 vCPU-minutes."]}}